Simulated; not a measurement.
{"formula": "CdGeN2", "space_group": "Pna2_1", "property": "orbital make-up of the electronic states", "method": {"name": "r²SCAN, with Löwdin's projections of the states", "program": "our DFT code", "known_error": "In our tests on 61 crystals, our DFT code and VASP agreed within 0.05 eV on a centre and 1 point on a share nine times in ten, but another choice of orbitals often changes a share by 10 to 60% of itself, and typically moves a centre by 0.1 eV, or by 0.3 for an early metal's d and 0.7 for a metal's p."}, "notes": ["Our DFT code projects the states on free atoms' orbitals, made orthogonal by Löwdin's method, and our own script averages over energy, so counts and shares are approximate.", "A shell's centre is the mean energy of the middle 80% of its filled states, over all its element's atoms, and its marks are the means around their 10% and 90% points. Its count includes its share of the bonds, so a formally empty shell has one too.", "What a shell has below the lowest energy that is counted, as in the 2s bands of N, O and F, is left out, so its count can be short.", "In our tests against measurement (in arXiv:1505.05245 and arXiv:2007.11150), r²SCAN put the d states of Zn and Cd 1.6 to 3.2 eV too high.", "Energies are from the valence-band top, and states are counted down to −12 eV, or −17 for Cd 4d and Ge 4s. A shell may have gaps between its marks, so its centre is a mean and needn't be a level. Weight in a distant band can pull a mark far out, and the centre too.", "The shares of the highest filled and the lowest empty state are means over any states that are degenerate with them. Those within 0.3 eV can differ, since a flatter band nearby can outweigh that state.", "The remaining notes are on the crystal's structure and ground state.", "The gap in r²SCAN is typically 20 to 30% too narrow, by our tests."], "caution": "Some of these results are doubtful; see the notes after them.", "values": {"filled_shells": {"Cd 4d": {"electrons_per_atom": 10.0, "centre_eV": -7.07, "lower_mark_eV": -7.7, "upper_mark_eV": -5.7}, "Ge 4s": {"electrons_per_atom": 1.0, "centre_eV": -10.68, "lower_mark_eV": -16.3, "upper_mark_eV": -5.2}, "Ge 4p": {"electrons_per_atom": 1.2, "centre_eV": -4.23, "lower_mark_eV": -7.3, "upper_mark_eV": -1.7}, "N 2p": {"electrons_per_atom": 4.5, "centre_eV": -2.58, "lower_mark_eV": -6.9, "upper_mark_eV": -0.3}}, "shares_within_0.3_eV_of_the_valence_band_top_percent": {"N 2p": 89, "Cd 4d": 6, "Ge 4p": 1, "the rest": 4}, "shares_within_0.3_eV_of_the_conduction_band_bottom_percent": {"Ge 4s": 12, "N 2p": 9, "the rest": 79}, "shares_of_the_highest_filled_state_percent": {"N 2p": 90, "Cd 4d": 6, "Ge 4p": 1, "the rest": 4}, "shares_of_the_lowest_empty_state_percent": {"Ge 4s": 13, "N 2p": 1, "the rest": 86}}, "structure": {"cell": {"a": 5.613, "b": 6.892, "c": 5.426}, "sites": [["Cd", "4a", 0.0788, 0.1237, 0], ["Ge", "4a", 0.0662, 0.6254, 0.0033], ["N", "4a", 0.0476, 0.5927, 0.3435], ["N", "4a", 0.1142, 0.1576, 0.4152]], "relaxed_in": "r²SCAN", "starting_structure": "a calculated one from the Materials Project"}, "ground_state": {"method": "r²SCAN", "program": "our DFT code", "energy_above_hull_meV_per_atom": 0, "magnetic_order": "none"}, "notes_on_the_results": {"notes": ["At the conduction-band bottom the band is so light that few k-points lie near it, so the shares within 0.3 eV of it may be off by 10 points.", "The rest of the states lies in shells that aren't named, such as most elements' outer s, or in no orbital, as between the atoms. At the conduction-band bottom it is so large that the named shells are a poor description. Most metals' empty p shells aren't projected on, so their neighbours' counts and shares take in part of that weight."]}, "run_times": {"this_property": ["Our DFT code, r²SCAN single point with density of states (16 atoms, 100 k-points, 800-point k-mesh for the density of states): 30 s on 16 vCPUs (AMD EPYC)."]}}